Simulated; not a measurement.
{"formula": "RbNp2Cl7", "space_group": "Cmmm", "property": "effective masses", "method": {"name": "r²SCAN+rVV10 without spin–orbit coupling or phonons, as the bare bands' conductivity masses, averaged over each edge's carriers at 300 K", "program": "The DFT code and BoltzTraP2 26.3.1"}, "notes": ["A carrier's mass is the harmonic mean over directions.", "The distance to the next band is the least at one k-point, among the states within 0.1 eV of the edge.", "A density-of-states mass is that of one band with both spins which would hold as many carriers.", "The moments are held in their order, which a real crystal may have lost at 300 K. Another order, even of nearly the same energy, can halve or double a heavy mass.", "Values are capped at 50 mₑ. A heavier mass is only rough, and the interpolation's noise can make it far too light.", "In reality an actinide's 5f bands are much changed by spin–orbit coupling and by correlation, which are left out, so the figures for any edge that is made of them are only a rough guide.", "Coordinates of k are in the reciprocal axes of the conventional cell.", "The remaining notes are on the crystal's structure and ground state.", "A partly filled 5f shell has several states in r²SCAN, and a calculation can end in one that is up to 0.1 eV per atom above the lowest, with another gap and another ranking of the magnetic orders.", "The ground state's moments on neptunium are the spins alone, without the orbital moments that spin–orbit coupling brings. The real moments on neptunium, and their order, may be quite different, or they may vanish.", "r²SCAN puts the filled 5f levels of neptunium too high and the empty ones too low, so the real gap may be much wider than r²SCAN's, as it was by 1.5 to 2 eV in our tests of three dioxides.", "With spin–orbit coupling a gap in r²SCAN+rVV10 is usually too narrow, so it needn't be nearer the real one than the gap without.", "r²SCAN+rVV10 can choose the wrong magnetic order, or give one to a crystal that really has none."], "caution": "Some of these results are doubtful; see the notes after them.", "values": {"electron_mass_mₑ": 8.2, "electron_masses_by_direction_mₑ": {"along c": 6.1, "along b": 7.2, "along a": 16}, "electron_density_of_states_mass_mₑ": 7.4, "effective_density_of_conduction_states_at_300_K_per_cm3": 5e+20, "conduction_bottom_at": "zone-boundary point k = (0, 0, 0.5)", "distance_to_the_next_conduction_band_of_its_spin_eV": 0.0, "distance_to_the_conduction_bottom_of_the_other_spin_eV": 0.82, "hole_mass_mₑ": 6.4, "hole_masses_by_direction_mₑ": {"along b": 2.9, "along a": 9.1, "along c": "over 50"}, "hole_density_of_states_mass_mₑ": 7.3, "effective_density_of_valence_states_at_300_K_per_cm3": 5e+20, "valence_top_at": "near k = (0.23, 0, 0)", "distance_to_the_next_valence_band_of_its_spin_eV": 0.01, "distance_to_the_valence_top_of_the_other_spin_eV": 2.21}, "structure": {"cell": {"a": 8.698, "b": 13.858, "c": 5.419}, "sites": [["Rb", "2a", 0, 0, 0], ["Np", "4j", 0, 0.3015, 0.5], ["Cl", "2c", 0.5, 0, 0.5], ["Cl", "4i", 0, 0.2735, 0], ["Cl", "8q", 0.1886, 0.1359, 0.5]], "relaxed_in": "r²SCAN+rVV10", "starting_structure": "a calculated one from the Alexandria database"}, "ground_state": {"method": "r²SCAN+rVV10", "program": "dft", "energy_above_hull_meV_per_atom": 92, "magnetic_order": "ferromagnetic", "kind_of_order_is_decided_in_this_method": false}, "notes_on_the_results": {"notes": ["The valence band comes within 0.02 eV of its top at the zone-boundary point k = (0, 0, 0.5) too.", "Holes, whose edge lies at a point near k = (0.23, 0, 0): 2.94 mₑ along b, 9.12 along a and 54 along c, with a harmonic mean of 6.41. Their band comes within 0.02 eV of that edge at the zone-boundary point k = (0, 0, 0.5), where the gap counts as direct. Their density-of-states mass, that of one band with both spins which would hold as many carriers as all their valleys do, is 7.33 mₑ. At the edge's own wavevector, the next band of its spin lies 0.09 eV lower. Among the states within 0.1 eV of the edge, that vertical distance falls to about 0.01 eV. The other spin's edge lies about 2.21 eV lower.", "The gap of these bands, 1.67 eV, is well under HSE06's, 3.53, so their edges may be other states than the real ones, or have other shapes.", "The remaining notes are on the crystal's structure and ground state.", "Its orders lie further apart than couplings of spins could put them, mostly by their fillings of the 5f orbitals, so the order is in doubt."], "on_the_method": {"known_error": "We have no test on magnets or on bands as narrow as its electrons' and holes', whose masses depend strongly on the functional, and whose real carriers often hop as small polarons."}}, "run_times": {"this_property": ["r²SCAN+rVV10 single point with band energies, 6 runs (10 atoms, 120 k-points, spin-polarised): from 47 s (bands at 2 k-points) to 90 s (bands at 320 k-points) on 16 vCPUs (Intel Xeon), summing to 7.2 min.", "BoltzTraP2, band interpolation and Boltzmann transport (10 atoms, 14 bands, 257 irreducible k-points): 12 s on 4 vCPUs (AMD EPYC).", "Together these used 1.9 vCPU-hours."]}}